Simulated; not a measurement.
{"formula": "CsYCdS3", "space_group": "Cmcm", "property": "orbital make-up of the electronic states", "method": {"name": "r²SCAN+rVV10, with Löwdin's projections of the states", "program": "our DFT code", "known_error": "In our tests on 61 crystals, our DFT code and VASP agreed within 0.05 eV on a centre and 1 point on a share nine times in ten, but another choice of orbitals often changes a share by 10 to 60% of itself, and typically moves a centre by 0.1 eV, or by 0.3 for an early metal's d and 0.7 for a metal's p."}, "notes": ["Our DFT code projects the states on free atoms' orbitals, made orthogonal by Löwdin's method, and our own script averages over energy, so counts and shares are approximate.", "A shell's centre is the mean energy of the middle 80% of its filled states, over all its element's atoms, and its marks are the means around their 10% and 90% points. Its count includes its share of the bonds, so a formally empty shell has one too.", "In our tests against measurement (in arXiv:1505.05245 and arXiv:2007.11150), r²SCAN put the d states of Zn and Cd 1.6 to 3.2 eV too high.", "Energies are from the valence-band top, and states are counted down to −17 eV. A shell may have gaps between its marks, so its centre is a mean and needn't be a level. Weight in a distant band can pull a mark far out, and the centre too.", "The shares of the highest filled and the lowest empty state are means over any states that are degenerate with them. Those within 0.3 eV can differ, since a flatter band nearby can outweigh that state.", "The rest of the states lies in shells that aren't named, such as most elements' outer s, or in no orbital, as between the atoms. Most metals' empty p shells aren't projected on, so their neighbours' counts and shares take in part of that weight.", "The empty d shell of Cs isn't projected on, so the other atoms' shares take in part of that weight.", "The d shell of Y is wide enough to take in part of the neighbours' states, so its weight in the filled states can be too high.", "These states are calculated without spin–orbit coupling, which would split Cs 5p.", "The remaining notes are on the crystal's structure and ground state.", "The gap in r²SCAN+rVV10 is typically 20 to 30% too narrow, by our tests."], "structure": {"cell": {"a": 4.114, "b": 15.322, "c": 10.725}, "sites": [["Cs", "4c", 0, 0.2615, 0.25], ["Y", "4a", 0, 0, 0], ["Cd", "4c", 0, 0.5452, 0.25], ["S", "4c", 0, 0.9456, 0.25], ["S", "8f", 0, 0.3821, 0.544]], "relaxed_in": "r²SCAN+rVV10", "starting_structure": "a calculated one from the Alexandria database"}, "values": {"filled_shells": {"Cs 5p": {"electrons_per_atom": 6.0, "centre_eV": -7.5, "lower_mark_eV": -8.0, "upper_mark_eV": -7.2}, "Y 4d": {"electrons_per_atom": 1.8, "centre_eV": null, "lower_mark_eV": null, "upper_mark_eV": -1.0}, "Cd 4d": {"electrons_per_atom": 10.0, "centre_eV": -7.7, "lower_mark_eV": -8.1, "upper_mark_eV": -7.2}, "S 3p": {"electrons_per_atom": 5.0, "centre_eV": -1.51, "lower_mark_eV": -3.4, "upper_mark_eV": -0.4}}, "shares_within_0.3_eV_of_the_valence_band_top_percent": {"S 3p": 94, "Cd 4d": 2, "Y 4d": 1, "the rest": 3}, "shares_within_0.3_eV_of_the_conduction_band_bottom_percent": {"Y 4d": 73, "S 3p": 6, "the rest": 20}, "shares_of_the_highest_filled_state_percent": {"S 3p": 95, "Cd 4d": 2, "the rest": 2}, "shares_of_the_lowest_empty_state_percent": {"Y 4d": 67, "S 3p": 6, "the rest": 27}}, "ground_state": {"method": "r²SCAN+rVV10", "program": "our DFT code", "energy_above_hull_meV_per_atom": 15, "magnetic_order": "none"}, "notes_on_the_results": {"notes": ["Part of Y 4d lies far down, among the s bands, which pull its lower mark down to −11.2 eV, and can pull its centre too, which comes out at −3.03 eV, so neither is given as a value.", "The highest energy at which Cs 5p holds most of the states is −7.15 eV, and the next band begins 2.65 eV above that."]}, "run_times": {"this_property": ["Our DFT code, r²SCAN+rVV10 single point with density of states (12 atoms, 147 k-points, 1,176-point k-mesh for the density of states): 46 s on 16 vCPUs (Intel Xeon)."]}}